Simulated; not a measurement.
{"formula": "Pb2CoPaS5", "space_group": "Cmc2_1", "property": "Bader charges", "method": {"name": "r²SCAN, with Bader's analysis of the density", "program": "our DFT code", "known_error": "In our tests on over 100 crystals, our DFT code's and VASP's mean charges of an element differed by 0.01 e in the median, and by about 0.3 e at most, in perchlorates, where our DFT code's match a calculation with all the electrons."}, "notes": ["Sites are numbered by element in the order of the structure's list, and are given only where an element's atoms differ by 0.05 e or more.", "A Bader charge is not an oxidation state: in a salt it's usually smaller, and in an alloy it also counts how the atoms share the space.", "Our own script averages the atoms' charges, and gives any maximum of the density on a bond between two like atoms of a non-metal or metalloid to those atoms.", "The values leave out spin–orbit coupling.", "The remaining notes are on the crystal's structure and ground state.", "Few compounds of Pa have been made, so a missing competing phase is likelier than usual.", "The ground state's band edges weren't searched for again with spin–orbit coupling, so its gap with that may be too wide. The ground state's two gaps alone don't show whether spin–orbit coupling has inverted the bands.", "r²SCAN's large moments can open a gap in a chalcogenide or pnictide of Fe, Co or Ni that is really a metal, as FeSe is, though a real gap may also be over twice as wide.", "r²SCAN can choose the wrong magnetic order, or give one to a crystal that really has none."], "structure": {"cell": {"a": 3.947, "b": 17.253, "c": 12.596}, "sites": [["Pb", "4a", 0, 0.1001, 0], ["Pb", "4a", 0, 0.1089, 0.3467], ["Co", "4a", 0, 0.4314, 0.2121], ["Pa", "4a", 0, 0.2008, 0.6357], ["S", "4a", 0, 0.0503, 0.6133], ["S", "4a", 0, 0.283, 0.9924], ["S", "4a", 0, 0.3061, 0.277], ["S", "4a", 0, 0.3565, 0.6563], ["S", "4a", 0, 0.4959, 0.3726]], "relaxed_in": "r²SCAN", "starting_structure": "a calculated one from the Alexandria database"}, "values": {"mean_charges_e": {"Pb": 1.11, "Co": 0.7, "Pa": 2.25, "S": -1.03}, "charges_of_unlike_sites_e": {"S1": -1.01, "S2": -1.06, "S3": -1.04, "S4": -1.05, "S5": -1.01}, "mean_basin_volumes_Å3": {"Pb": 24.5, "Co": 13.3, "Pa": 18.6, "S": 26.7}}, "ground_state": {"method": "r²SCAN", "program": "our DFT code", "energy_above_hull_meV_per_atom": 10, "magnetic_order": "antiferromagnetic"}, "run_times": {"this_property": ["Our DFT code, r²SCAN single point with Bader charges (36 atoms, 72 k-points, spin-polarised): 6.0 min on 16 vCPUs (Intel Xeon)."]}}